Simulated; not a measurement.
{"formula": "Sc2SeS2", "space_group": "Immm", "property": "large polarons", "method": {"name": "r²SCAN, by Fröhlich's model and Feynman's solution of it, from the band masses, the Born charges and the vibrations at Γ", "program": "dft", "known_error": "In our tests on six simple semiconductors and halides, the electrons' coupling lay within 20% of the value that follows from measurements in five (listed by Devreese, arXiv:cond-mat/0004497) and was half of it in CuCl (whose measured phonon we took from memory), and holes, edges of d or f bands and compounds of Pb, Bi or Po weren't tested."}, "notes": ["Spin–orbit coupling is left out. Where the edge is made of the p, d or f levels of Se, it can change a mass severalfold, and the other values change with the mass.", "Masses are in electron masses, at the polar phonons' energy from each band edge, and α is the Fröhlich coupling. The model leaves out short-range forces, which can trap a carrier whatever its α.", "Here k is in the reciprocal vectors of the cell that is given.", "The remaining notes are on the crystal's structure and ground state.", "The gap in r²SCAN is typically 20 to 30% too narrow, by our tests."], "structure": {"cell": {"a": 3.765, "b": 5.112, "c": 11.86}, "sites": [["Sc", "4i", 0, 0, 0.1631], ["Se", "2b", 0, 0.5, 0.5], ["S", "4j", 0.5, 0, 0.3098]], "relaxed_in": "r²SCAN", "starting_structure": "a calculated one, made by putting other elements into a structure from the Materials Project or the Crystallography Open Database and relaxing it with the learned potential PET-OMat"}, "values": {"electron_frohlich_coupling": 1.05, "electron_polaron_binding_meV": 46, "electron_polaron_mass_m_e": 0.63, "hole_frohlich_coupling": 0.882, "hole_polaron_binding_meV": 39, "hole_polaron_mass_m_e": 0.44, "mean_longitudinal_polar_phonon_meV": 43}, "ground_state": {"method": "r²SCAN", "program": "dft", "energy_above_hull_meV_per_atom": 13, "magnetic_order": "none"}, "notes_on_the_results": {"notes": ["ε∞ is 7.62 and ε₀ is 18.5, and 1/ε∞ − 1/ε₀, as a mean over directions, is 0.0768. The longitudinal polar modes that screen most lie at about 47 meV.", "Electrons, at the zone-boundary point k = (0, 0, 1): the conductivity mass is 0.50, and α uses ⟨√m⟩² = 0.58. Summed over the polar modes, α is 1.05, and with a mean phonon of 43 meV the length √(ħ/2mω) is 12.3 Å. The polaron is bound by 46.4 meV, and its mass is 0.63. With the band's anisotropy, the coupling is taken to add to the polaron's mass as α = 1.25 would in a round band. By direction and band, the masses run from about 0.26 to 1.5 or more, so one mass stands for them only roughly. Another valley at a point near k = (0.29, 0, 1), 0.11 eV further from the gap, is left out.", "Holes, at Γ: the conductivity mass is 0.37, and α uses ⟨√m⟩² = 0.41. Summed over the polar modes, α is 0.88, and with a mean phonon of 43 meV the length √(ħ/2mω) is 14.6 Å. The polaron is bound by 38.7 meV, and its mass is 0.44. With the band's anisotropy, the coupling is taken to add to the polaron's mass as α = 1.02 would in a round band. By direction and band, the masses run from about 0.19 to 0.66 or more, so one mass stands for them only roughly. Another valley at the zone-boundary point k = (0, 0.5, 0.5), 0.06 eV further from the gap, is left out."]}, "run_times": {"this_property": ["r²SCAN DFPT Γ-point phonons, permittivity and Born charges with their ground state (5 atoms, 144 k-points, 144-point k-mesh for the density and further k-points of its own for the field's response): 17 s on 16 vCPUs (AMD EPYC).", "r²SCAN single point with band energies, 8 runs (5 atoms, 72 k-points): from 5 s (bands at 12 k-points) to 8 s (bands at 56 k-points) on 4 vCPUs (AMD EPYC), summing to 50 s.", "Together these used 7.9 vCPU-minutes."]}}